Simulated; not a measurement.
{"pair": "B–In", "atomic_numbers": [5, 49], "series": ["Short-range repulsion between B and another atom", "Short-range repulsion between In and another atom"], "about": "The energy of two neutral atoms as they're pushed together, over that of the separate atoms in the same method. It sets how an ion scatters and slows in plasma etching, sputtering and implantation. Each value is that of the lowest electronic state found with the nuclei at rest. A real collision can be too fast to stay in that state, and can eject electrons, and in a solid the neighbours change the last few eV.", "method": "All-electron calculations in PySCF, spin-unrestricted, with scalar relativity (spin-free X2C), Gaussian nuclei, density fitting and no spin–orbit coupling. The basis is Dyall's uncontracted all-electron triple-zeta one, to which we added even-tempered diffuse functions, and d and f functions in its gaps. It has no counterpoise correction. Of the functionals, r²SCAN is the main one, and only ωB97M-V has a term for dispersion.", "search": "At each distance r²SCAN searched the spins and the numbers of filled σ, π, δ and φ orbitals, in the like double-zeta basis, with real orbitals and the symmetry C2v. It moved one electron at a time, tried the neighbouring distances' configurations and orbitals, and tried opposite spins on the two atoms. The other methods ranked up to twelve of its configurations within 2 eV of its lowest, in that basis. Its own lowest few and each of theirs were then run in the triple-zeta basis, where each method gives its lowest. They all start from r²SCAN's orbitals, so they can miss a state that it puts higher or lacks, as where Hartree–Fock would part the two spins further, or slide into another of the same symmetry. No solution's stability was tested, so one may be a saddle point, and too high. For each free atom, up to eight within 2 eV were run in every method. A d-block atom was also run from every high-spin filling of its s and d orbitals, and of their hybrids. Under about 100 eV, Hartree–Fock then made a like search of its own for the pair, and gives the lower of its two results. MP2 and CCSD(T) weren't run on that search's states.", "correlated_methods": "CCSD(T) is unrestricted MP2 in the triple-zeta basis, plus the difference between CCSD(T) and MP2 in the double-zeta one, without its highest empty orbitals. For the pair it's the lowest over the configurations that are lowest in r²SCAN, ωB97M-V or MP2. A run with an amplitude over 0.6 has broken down, and isn't counted, for the pair or for an atom. CCSD(T) also needs the same Hartree–Fock determinant in both bases. So under 100 eV it isn't given where a jump in the difference between their MP2 correlation energies suggests otherwise, as at about 0.2% of points. MP2 and CCSD(T) correlate the outer 26 of the 54 electrons, and are given only at distances where a gap still lies between those and the rest. In MP2 tests of four heavy pairs that freeze shallow shells, that raised the repulsion by up to 4% at 20 to 110 eV, and by up to 16% at a few eV.", "formulas": "ZBL, Kr–C and Molière aren't calculations of this pair. They're the general screened Coulomb formulas that simulators of sputtering and implantation use, with the last two on Firsov's screening length, as in SDTrimSP's manual (Mutzke et al., report IPP 2019-02).", "numerical_checks": "A sample of 89 pairs was searched again, about twice as widely. Atoms with open d shells are the hardest to search, and there is one such atom in 39 of those pairs, and two in 14. Of the sample's 1845 distances, the second search was over 0.05 eV lower at 5 (at worst by 0.08 eV, for Mg–La at 2.2 Å, or 4% of its energy of 2.11 eV), and the first at 4 (at worst by 0.12 eV, for Br–Zr at 2 Å, or 7.1% of its energy of -1.67 eV). At 24 test geometries of 12 pairs, a much finer grid, exact integrals on the same density, and dropping fewer nearly dependent functions each moved r²SCAN's repulsion by at most 0.004 eV, and at most 0.7%.", "lab_check": "This sort of pair hasn't been checked against measurements, which we have only for pairs of noble gases. Pairs of noble gases missed our check against 26 curves of 14 pairs, which were fitted to the scattering of fast beams between 1954 and 1974, and mostly come from one review (Leonas, Sov. Phys. Usp. 15, 266 (1973)). At the middles of those curves, from 0.4 to 78 eV, r²SCAN's closest approach is off by a mean 5.4% (the mark was 5%, the signed mean is +3.7% and the worst 13%), CCSD(T)'s by 5.4% and the ZBL formula's by 9.7%. In its changes between pairs, of a mean 0.61 Å, r²SCAN is off by 21% (the mark was a third), with the right sign in 219 of the 222 over 0.1 Å.", "free_atoms_in_r²SCAN": {"B": {"spin": 1, "highest_filled_level_eV": -4.58}, "In": {"spin": 1, "highest_filled_level_eV": -3.06}}, "energies_eV": [{"distance_Å": 0.125, "r²SCAN": 11138.5, "LDA": 11131.7, "PBE0": 11136.6, "ωB97M-V": 11138.5, "Hartree–Fock": 11140.9, "MP2": 11137.1, "CCSD(T)": 11137.9, "ZBL": 11435.9, "Kr–C": 11212.5, "Molière": 10739.1}, {"distance_Å": 0.15, "r²SCAN": 8113.6, "LDA": 8106.6, "PBE0": 8112.0, "ωB97M-V": 8113.8, "Hartree–Fock": 8116.7, "MP2": 8112.6, "CCSD(T)": 8113.4, "ZBL": 8283.8, "Kr–C": 8105.5, "Molière": 7777.7}, {"distance_Å": 0.2, "r²SCAN": 4794.3, "LDA": 4787.0, "PBE0": 4793.9, "ωB97M-V": 4795.4, "Hartree–Fock": 4801.9, "MP2": 4797.6, "CCSD(T)": 4798.4, "ZBL": 4777.0, "Kr–C": 4684.4, "Molière": 4530.7}, {"distance_Å": 0.25, "r²SCAN": 3024.9, "LDA": 3018.8, "PBE0": 3024.5, "ωB97M-V": 3025.6, "Hartree–Fock": 3030.5, "MP2": 3026.9, "CCSD(T)": 3027.6, "ZBL": 2990.8, "Kr–C": 2952.9, "Molière": 2904.3}, {"distance_Å": 0.3, "r²SCAN": 1987.6, "LDA": 1982.6, "PBE0": 1987.3, "ωB97M-V": 1988.2, "Hartree–Fock": 1991.6, "MP2": 1988.5, "CCSD(T)": 1989.0, "ZBL": 1978.8, "Kr–C": 1969.0, "Molière": 1986.5}, {"distance_Å": 0.35, "r²SCAN": 1361.2, "LDA": 1356.4, "PBE0": 1361.0, "ωB97M-V": 1361.6, "Hartree–Fock": 1364.5, "MP2": 1361.3, "CCSD(T)": 1361.8, "ZBL": 1363.6, "Kr–C": 1365.9, "Molière": 1422.5}, {"distance_Å": 0.4, "r²SCAN": 970.8, "LDA": 966.0, "PBE0": 970.5, "ωB97M-V": 971.1, "Hartree–Fock": 974.0, "MP2": 970.5, "CCSD(T)": 971.0, "ZBL": 970.0, "Kr–C": 976.2, "Molière": 1053.0}, {"distance_Å": 0.45, "r²SCAN": 717.3, "LDA": 713.1, "PBE0": 717.2, "ωB97M-V": 718.1, "Hartree–Fock": 720.5, "MP2": 717.6, "CCSD(T)": 718.1, "ZBL": 708.0, "Kr–C": 714.4, "Molière": 798.7}, {"distance_Å": 0.5, "r²SCAN": 542.6, "LDA": 538.6, "PBE0": 542.6, "ωB97M-V": 543.4, "Hartree–Fock": 546.0, "MP2": 543.1, "CCSD(T)": 543.6, "ZBL": 527.8, "Kr–C": 533.1, "Molière": 617.1}, {"distance_Å": 0.6, "r²SCAN": 313.6, "LDA": 310.3, "PBE0": 313.6, "ωB97M-V": 314.3, "Hartree–Fock": 316.7, "MP2": 314.0, "CCSD(T)": 314.5, "ZBL": 308.6, "Kr–C": 311.2, "Molière": 383.0}, {"distance_Å": 0.7, "r²SCAN": 183.0, "LDA": 180.4, "PBE0": 183.0, "ωB97M-V": 183.4, "Hartree–Fock": 185.3, "MP2": 182.9, "CCSD(T)": 183.5, "ZBL": 189.9, "Kr–C": 190.9, "Molière": 246.3}, {"distance_Å": 0.8, "r²SCAN": 110.1, "LDA": 108.0, "PBE0": 110.2, "ωB97M-V": 110.5, "Hartree–Fock": 112.2, "MP2": 109.9, "CCSD(T)": 110.5, "ZBL": 121.5, "Kr–C": 121.6, "Molière": 162.2}, {"distance_Å": 0.9, "r²SCAN": 68.74, "LDA": 67.01, "PBE0": 68.93, "ωB97M-V": 69.12, "Hartree–Fock": 70.86, "MP2": 68.6, "CCSD(T)": 69.22, "ZBL": 80.02, "Kr–C": 79.84, "Molière": 108.6}, {"distance_Å": 1.0, "r²SCAN": 44.28, "LDA": 42.77, "PBE0": 44.51, "ωB97M-V": 44.68, "Hartree–Fock": 46.5, "MP2": 44.18, "CCSD(T)": 44.79, "ZBL": 53.98, "Kr–C": 53.65, "Molière": 73.71}, {"distance_Å": 1.1, "r²SCAN": 29.02, "LDA": 27.65, "PBE0": 29.28, "ωB97M-V": 29.46, "Hartree–Fock": 31.33, "MP2": 28.97, "CCSD(T)": 29.55, "ZBL": 37.14, "Kr–C": 36.72, "Molière": 50.54}, {"distance_Å": 1.2, "r²SCAN": 19.01, "LDA": 17.76, "PBE0": 19.28, "ωB97M-V": 19.51, "Hartree–Fock": 21.39, "MP2": 19.01, "CCSD(T)": 19.55, "ZBL": 25.99, "Kr–C": 25.5, "Molière": 34.95}, {"distance_Å": 1.3, "r²SCAN": 12.2, "LDA": 11.05, "PBE0": 12.48, "ωB97M-V": 12.75, "Hartree–Fock": 14.61, "MP2": 12.25, "CCSD(T)": 12.7, "ZBL": 18.46, "Kr–C": 17.91, "Molière": 24.33}, {"distance_Å": 1.4, "r²SCAN": 7.475, "LDA": 6.42, "PBE0": 7.752, "ωB97M-V": 8.057, "Hartree–Fock": 9.716, "MP2": 7.567, "CCSD(T)": 7.988, "ZBL": 13.3, "Kr–C": 12.7, "Molière": 17.04}, {"distance_Å": 1.5, "r²SCAN": 4.177, "LDA": 3.214, "PBE0": 4.449, "ωB97M-V": 4.78, "Hartree–Fock": 6.148, "MP2": 4.325, "CCSD(T)": 4.667, "ZBL": 9.699, "Kr–C": 9.07, "Molière": 12.0}, {"distance_Å": 1.6, "r²SCAN": 1.891, "LDA": 1.021, "PBE0": 2.158, "ωB97M-V": 2.505, "Hartree–Fock": 3.621, "MP2": 2.506, "CCSD(T)": 2.481, "ZBL": 7.157, "Kr–C": 6.519, "Molière": 8.487}, {"distance_Å": 1.8, "r²SCAN": -0.694, "LDA": -1.393, "PBE0": -0.434, "ωB97M-V": -0.063, "Hartree–Fock": 0.747, "MP2": 0.015, "CCSD(T)": -0.094, "ZBL": 4.022, "Kr–C": 3.418, "Molière": 4.293}, {"distance_Å": 2.0, "r²SCAN": -1.701, "LDA": -2.29, "PBE0": -1.458, "ωB97M-V": -1.087, "Hartree–Fock": -0.38, "MP2": -0.947, "CCSD(T)": -1.116, "ZBL": 2.347, "Kr–C": 1.819, "Molière": 2.199}], "closest_approach": {"about": "The turning point of a head-on collision with that energy in the centre-of-mass frame, by interpolating each method's energies.", "values": [{"energy_eV": 1, "distance_Å": {"r²SCAN": 1.652, "LDA": 1.601, "PBE0": 1.669, "ωB97M-V": 1.695, "Hartree–Fock": 1.773, "MP2": 1.7, "CCSD(T)": 1.693, "ZBL": 2.343, "Kr–C": 2.193, "Molière": 2.239}, "formulas'_errors_in_%_of_r²SCAN's_distance": {"ZBL": 41.8, "Kr–C": 32.8, "Molière": 35.6}, "of_the_methods_but_Hartree–Fock": {"spread_in_%_of_r²SCAN's_distance": 6.0, "against_ZBL": "all stop the atoms closer together"}}, {"energy_eV": 3, "distance_Å": {"r²SCAN": 1.547, "LDA": 1.508, "PBE0": 1.559, "ωB97M-V": 1.575, "Hartree–Fock": 1.631, "MP2": 1.57, "CCSD(T)": 1.573, "ZBL": 1.907, "Kr–C": 1.841, "Molière": 1.907}, "formulas'_errors_in_%_of_r²SCAN's_distance": {"ZBL": 23.3, "Kr–C": 19.0, "Molière": 23.3}, "of_the_methods_but_Hartree–Fock": {"spread_in_%_of_r²SCAN's_distance": 4.3, "against_ZBL": "all stop the atoms closer together"}}, {"energy_eV": 10, "distance_Å": {"r²SCAN": 1.342, "LDA": 1.32, "PBE0": 1.348, "ωB97M-V": 1.354, "Hartree–Fock": 1.393, "MP2": 1.343, "CCSD(T)": 1.353, "ZBL": 1.49, "Kr–C": 1.471, "Molière": 1.552}, "formulas'_errors_in_%_of_r²SCAN's_distance": {"ZBL": 11.0, "Kr–C": 9.6, "Molière": 15.7}, "of_the_methods_but_Hartree–Fock": {"spread_in_%_of_r²SCAN's_distance": 2.6, "against_ZBL": "all stop the atoms closer together"}}, {"energy_eV": 30, "distance_Å": {"r²SCAN": 1.092, "LDA": 1.081, "PBE0": 1.094, "ωB97M-V": 1.096, "Hartree–Fock": 1.111, "MP2": 1.092, "CCSD(T)": 1.096, "ZBL": 1.159, "Kr–C": 1.155, "Molière": 1.242}, "formulas'_errors_in_%_of_r²SCAN's_distance": {"ZBL": 6.1, "Kr–C": 5.8, "Molière": 13.7}, "of_the_methods_but_Hartree–Fock": {"spread_in_%_of_r²SCAN's_distance": 1.4, "against_ZBL": "all stop the atoms closer together"}}, {"energy_eV": 100, "distance_Å": {"r²SCAN": 0.82, "LDA": 0.816, "PBE0": 0.82, "ωB97M-V": 0.821, "Hartree–Fock": 0.824, "MP2": 0.82, "CCSD(T)": 0.821, "ZBL": 0.846, "Kr–C": 0.846, "Molière": 0.921}, "formulas'_errors_in_%_of_r²SCAN's_distance": {"ZBL": 3.2, "Kr–C": 3.2, "Molière": 12.4}, "of_the_methods_but_Hartree–Fock": {"spread_in_%_of_r²SCAN's_distance": 0.6, "against_ZBL": "all stop the atoms closer together"}}, {"energy_eV": 300, "distance_Å": {"r²SCAN": 0.608, "LDA": 0.606, "PBE0": 0.608, "ωB97M-V": 0.609, "Hartree–Fock": 0.61, "MP2": 0.608, "CCSD(T)": 0.609, "ZBL": 0.606, "Kr–C": 0.607, "Molière": 0.655}, "formulas'_errors_in_%_of_r²SCAN's_distance": {"ZBL": -0.4, "Kr–C": -0.2, "Molière": 7.6}, "of_the_methods_but_Hartree–Fock": {"spread_in_%_of_r²SCAN's_distance": 0.4, "against_ZBL": "all stop the atoms farther apart"}}, {"energy_eV": 1000, "distance_Å": {"r²SCAN": 0.3954, "LDA": 0.3946, "PBE0": 0.3953, "ωB97M-V": 0.3954, "Hartree–Fock": 0.3959, "MP2": 0.3953, "CCSD(T)": 0.3954, "ZBL": 0.3954, "Kr–C": 0.3963, "Molière": 0.4091}, "formulas'_errors_in_%_of_r²SCAN's_distance": {"ZBL": 0.0, "Kr–C": 0.2, "Molière": 3.5}, "of_the_methods_but_Hartree–Fock": {"spread_in_%_of_r²SCAN's_distance": 0.2, "against_ZBL": "they disagree on the sign"}}, {"energy_eV": 3000, "distance_Å": {"r²SCAN": 0.2509, "LDA": 0.2507, "PBE0": 0.2509, "ωB97M-V": 0.251, "Hartree–Fock": 0.2512, "MP2": 0.251, "CCSD(T)": 0.251, "ZBL": 0.2496, "Kr–C": 0.2482, "Molière": 0.2461}, "formulas'_errors_in_%_of_r²SCAN's_distance": {"ZBL": -0.5, "Kr–C": -1.1, "Molière": -1.9}, "of_the_methods_but_Hartree–Fock": {"spread_in_%_of_r²SCAN's_distance": 0.1, "against_ZBL": "all stop the atoms farther apart"}}]}, "momentum_transfer_cross_section": {"about": "The classical scattering integral of 1 − cos θ over the impact area, at that energy in the centre-of-mass frame, by our own quadrature. A calculated curve counts only where it's positive, so the pair's attraction is left out. The nuclear stopping is the energy that the moving atom loses to one at rest, integrated over the impact area, and so is that area times half its loss in a head-on collision. It's for the elements' mean masses, and leaves out electronic stopping.", "values": [{"energy_eV": 100, "area_Å²": {"r²SCAN": 2.56, "LDA": 2.53, "PBE0": 2.56, "ωB97M-V": 2.56, "Hartree–Fock": 2.6, "MP2": 2.55, "CCSD(T)": 2.57, "ZBL": 2.75, "Kr–C": 2.75, "Molière": 3.25}, "formulas'_errors_in_%_of_r²SCAN's_area": {"ZBL": 7.5, "Kr–C": 7.5, "Molière": 26.8}, "nuclear_stopping": {"B on In": {"energy_in_the_laboratory_eV": 109, "eV_Å²": {"r²SCAN": 44.1, "ZBL": 47.4}}, "In on B": {"energy_in_the_laboratory_eV": 1162, "eV_Å²": {"r²SCAN": 468.0, "ZBL": 503.0}}}}, {"energy_eV": 300, "area_Å²": {"r²SCAN": 1.44, "LDA": 1.43, "PBE0": 1.44, "ωB97M-V": 1.44, "Hartree–Fock": 1.45, "MP2": 1.44, "CCSD(T)": 1.45, "ZBL": 1.47, "Kr–C": 1.48, "Molière": 1.74}, "formulas'_errors_in_%_of_r²SCAN's_area": {"ZBL": 1.8, "Kr–C": 2.2, "Molière": 20.7}, "nuclear_stopping": {"B on In": {"energy_in_the_laboratory_eV": 328, "eV_Å²": {"r²SCAN": 74.5, "ZBL": 75.9}}, "In on B": {"energy_in_the_laboratory_eV": 3486, "eV_Å²": {"r²SCAN": 792.0, "ZBL": 806.0}}}}, {"energy_eV": 1000, "area_Å²": {"r²SCAN": 0.672, "LDA": 0.668, "PBE0": 0.671, "ωB97M-V": 0.672, "Hartree–Fock": 0.673, "MP2": 0.672, "CCSD(T)": 0.672, "ZBL": 0.661, "Kr–C": 0.666, "Molière": 0.743}, "formulas'_errors_in_%_of_r²SCAN's_area": {"ZBL": -1.5, "Kr–C": -0.8, "Molière": 10.6}, "nuclear_stopping": {"B on In": {"energy_in_the_laboratory_eV": 1094, "eV_Å²": {"r²SCAN": 116.0, "ZBL": 114.0}}, "In on B": {"energy_in_the_laboratory_eV": 11621, "eV_Å²": {"r²SCAN": 1230.0, "ZBL": 1210.0}}}}, {"energy_eV": 3000, "area_Å²": {"r²SCAN": 0.285, "LDA": 0.284, "PBE0": 0.285, "ωB97M-V": 0.285, "Hartree–Fock": 0.286, "MP2": 0.285, "CCSD(T)": 0.285, "ZBL": 0.283, "Kr–C": 0.282, "Molière": 0.29}, "formulas'_errors_in_%_of_r²SCAN's_area": {"ZBL": -0.7, "Kr–C": -0.9, "Molière": 1.6}, "nuclear_stopping": {"B on In": {"energy_in_the_laboratory_eV": 3282, "eV_Å²": {"r²SCAN": 147.0, "ZBL": 146.0}}, "In on B": {"energy_in_the_laboratory_eV": 34864, "eV_Å²": {"r²SCAN": 1560.0, "ZBL": 1550.0}}}}]}, "electronic_states": {"about": "In r²SCAN. The screening is the energy as a share of the bare nuclei's repulsion. The spin is the excess of electrons with one spin over those with the other, or 2S. Where S² is well over S(S + 1), the determinant mixes several spin states, and its spin needn't be the true ground state's. Other methods' spins are given where their lowest configuration's differs. A dipole is positive if the second atom's end is. The next configuration's energy is over the lowest's, and is given only where one that was run lies within 1 eV. It has to differ in its numbers of σ, π, δ or φ electrons, or of doubly filled orbitals.", "values": [{"distance_Å": 0.125, "screening": 0.395, "electrons": "22 σ, 24 π, 8 δ", "spin": 0, "S²": 0.0, "highest_filled_level_eV": -7.71, "dipole_D": -0.06, "starts_tried": 5}, {"distance_Å": 0.15, "screening": 0.345, "electrons": "22 σ, 24 π, 8 δ", "spin": 0, "S²": 0.0, "highest_filled_level_eV": -7.66, "dipole_D": -0.05, "starts_tried": 6}, {"distance_Å": 0.2, "screening": 0.272, "electrons": "23 σ, 23 π, 8 δ", "spin": 2, "S²": 2.01, "highest_filled_level_eV": -5.42, "dipole_D": 0.19, "next_configuration_eV": 0.1, "starts_tried": 11}, {"distance_Å": 0.25, "screening": 0.214, "electrons": "23 σ, 23 π, 8 δ", "spin": 2, "S²": 2.01, "highest_filled_level_eV": -5.46, "dipole_D": 0.3, "next_configuration_eV": 0.46, "starts_tried": 11}, {"distance_Å": 0.3, "screening": 0.169, "electrons": "23 σ, 23 π, 8 δ", "spin": 2, "S²": 2.01, "highest_filled_level_eV": -5.61, "dipole_D": 0.16, "next_configuration_eV": 0.79, "starts_tried": 11}, {"distance_Å": 0.35, "screening": 0.135, "electrons": "23 σ, 23 π, 8 δ", "spin": 2, "S²": 2.01, "highest_filled_level_eV": -5.73, "dipole_D": -0.19, "spin_in_other_methods": {"LDA": 0, "PBE0": 0, "ωB97M-V": 0, "MP2": 0, "CCSD(T)": 0}, "next_configuration_eV": 0.16, "starts_tried": 10}, {"distance_Å": 0.4, "screening": 0.11, "electrons": "22 σ, 24 π, 8 δ", "spin": 0, "S²": 0.0, "highest_filled_level_eV": -6.1, "dipole_D": 0.45, "next_configuration_eV": 0.09, "starts_tried": 9}, {"distance_Å": 0.45, "screening": 0.0915, "electrons": "23 σ, 23 π, 8 δ", "spin": 2, "S²": 2.01, "highest_filled_level_eV": -5.57, "dipole_D": -1.32, "next_configuration_eV": 0.62, "starts_tried": 10}, {"distance_Å": 0.5, "screening": 0.0769, "electrons": "23 σ, 23 π, 8 δ", "spin": 2, "S²": 2.01, "highest_filled_level_eV": -5.31, "dipole_D": -1.22, "starts_tried": 11}, {"distance_Å": 0.6, "screening": 0.0533, "electrons": "24 σ, 22 π, 8 δ", "spin": 2, "S²": 2.01, "highest_filled_level_eV": -6.06, "dipole_D": -1.63, "starts_tried": 11}, {"distance_Å": 0.7, "screening": 0.0363, "electrons": "24 σ, 22 π, 8 δ", "spin": 2, "S²": 2.01, "highest_filled_level_eV": -6.12, "dipole_D": -1.11, "starts_tried": 10}, {"distance_Å": 0.8, "screening": 0.025, "electrons": "24 σ, 22 π, 8 δ", "spin": 2, "S²": 2.01, "highest_filled_level_eV": -6.22, "dipole_D": -0.69, "starts_tried": 10}, {"distance_Å": 0.9, "screening": 0.0175, "electrons": "24 σ, 22 π, 8 δ", "spin": 2, "S²": 2.01, "highest_filled_level_eV": -6.07, "dipole_D": -0.23, "next_configuration_eV": 0.99, "starts_tried": 10}, {"distance_Å": 1.0, "screening": 0.0126, "electrons": "24 σ, 22 π, 8 δ", "spin": 2, "S²": 2.01, "highest_filled_level_eV": -5.95, "dipole_D": 0.22, "next_configuration_eV": 0.72, "starts_tried": 10}, {"distance_Å": 1.1, "screening": 0.00905, "electrons": "24 σ, 22 π, 8 δ", "spin": 2, "S²": 2.01, "highest_filled_level_eV": -5.84, "dipole_D": 0.6, "next_configuration_eV": 0.59, "starts_tried": 10}, {"distance_Å": 1.2, "screening": 0.00647, "electrons": "24 σ, 22 π, 8 δ", "spin": 2, "S²": 2.01, "highest_filled_level_eV": -5.78, "dipole_D": 0.88, "next_configuration_eV": 0.61, "starts_tried": 11}, {"distance_Å": 1.3, "screening": 0.0045, "electrons": "24 σ, 22 π, 8 δ", "spin": 2, "S²": 2.01, "highest_filled_level_eV": -5.76, "dipole_D": 1.08, "next_configuration_eV": 0.74, "starts_tried": 11}, {"distance_Å": 1.4, "screening": 0.00297, "electrons": "24 σ, 22 π, 8 δ", "spin": 2, "S²": 2.01, "highest_filled_level_eV": -5.77, "dipole_D": 1.2, "next_configuration_eV": 0.95, "starts_tried": 14}, {"distance_Å": 1.5, "screening": 0.00178, "electrons": "24 σ, 22 π, 8 δ", "spin": 2, "S²": 2.01, "highest_filled_level_eV": -5.8, "dipole_D": 1.29, "starts_tried": 14}, {"distance_Å": 1.6, "screening": 0.000857, "electrons": "24 σ, 22 π, 8 δ", "spin": 2, "S²": 2.07, "highest_filled_level_eV": -5.77, "dipole_D": 1.28, "starts_tried": 14}, {"distance_Å": 1.8, "screening": -0.000354, "electrons": "24 σ, 22 π, 8 δ", "spin": 2, "S²": 2.16, "highest_filled_level_eV": -5.38, "dipole_D": 1.44, "next_configuration_eV": 0.97, "starts_tried": 14}, {"distance_Å": 2.0, "screening": -0.000964, "electrons": "24 σ, 22 π, 8 δ", "spin": 2, "S²": 2.12, "highest_filled_level_eV": -5.05, "dipole_D": 1.76, "next_configuration_eV": 0.62, "starts_tried": 15}]}, "convergence_with_the_basis": [{"distance_Å": 0.25, "r²SCAN_eV": {"double_zeta": 3030.8, "triple_zeta": 3024.9, "quadruple_zeta": 3023.8}, "triple_over_quadruple_in_%": 0.0}, {"distance_Å": 0.6, "r²SCAN_eV": {"double_zeta": 316.9, "triple_zeta": 313.6, "quadruple_zeta": 313.2}, "triple_over_quadruple_in_%": 0.1}, {"distance_Å": 1.1, "r²SCAN_eV": {"double_zeta": 29.78, "triple_zeta": 29.02, "quadruple_zeta": 28.93}, "triple_over_quadruple_in_%": 0.3}, {"distance_Å": 1.5, "r²SCAN_eV": {"double_zeta": 4.357, "triple_zeta": 4.177, "quadruple_zeta": 4.153}, "triple_over_quadruple_in_%": 0.6}], "against_VASP": {"about": "How close VASP's PAW files can come. These are other runs than those above: r²SCAN without spin and with Fermi smearing of 0.3 eV, for the pair and its atoms, so that both codes treat spin and occupations alike. The values are free energies. VASP had its PBE-made files, a cubic box of 11 Å and the stated cutoff. Its error is against PySCF with all electrons, and includes those of its frozen cores, its overlapping spheres, its cutoff and its box, and that of PySCF's basis. The box's reached 3.5% in tests with Cs, at 3 eV. VASP's error is given as a percentage only where the all-electron repulsion is over 3 eV. A null is a run that didn't converge or finish, as VASP's may not where its spheres overlap far.", "values": [{"distance_Å": 0.7, "all_electrons_eV": 183.5, "VASP_eV": {"B and In at 400 eV": 81.63, "B and In_d at 400 eV": 155.6, "B_h_GW and In_sv_GW at 900 eV": 128.2}, "error_in_%": {"B and In at 400 eV": -55.5, "B and In_d at 400 eV": -15.2, "B_h_GW and In_sv_GW at 900 eV": -30.1}}, {"distance_Å": 0.8, "all_electrons_eV": 110.6, "VASP_eV": {"B and In at 400 eV": 61.74, "B and In_d at 400 eV": 104.8, "B_h_GW and In_sv_GW at 900 eV": 87.26}, "error_in_%": {"B and In at 400 eV": -44.2, "B and In_d at 400 eV": -5.2, "B_h_GW and In_sv_GW at 900 eV": -21.1}}, {"distance_Å": 0.9, "all_electrons_eV": 69.16, "VASP_eV": {"B and In at 400 eV": 46.65, "B and In_d at 400 eV": 69.83, "B_h_GW and In_sv_GW at 900 eV": 61.16}, "error_in_%": {"B and In at 400 eV": -32.6, "B and In_d at 400 eV": 1.0, "B_h_GW and In_sv_GW at 900 eV": -11.6}}, {"distance_Å": 1.0, "all_electrons_eV": 44.67, "VASP_eV": {"B and In at 400 eV": 35.06, "B and In_d at 400 eV": 46.58, "B_h_GW and In_sv_GW at 900 eV": 42.64}, "error_in_%": {"B and In at 400 eV": -21.5, "B and In_d at 400 eV": 4.3, "B_h_GW and In_sv_GW at 900 eV": -4.5}}, {"distance_Å": 1.1, "all_electrons_eV": 29.41, "VASP_eV": {"B and In at 400 eV": 26.09, "B and In_d at 400 eV": 31.22, "B_h_GW and In_sv_GW at 900 eV": 29.14}, "error_in_%": {"B and In at 400 eV": -11.3, "B and In_d at 400 eV": 6.2, "B_h_GW and In_sv_GW at 900 eV": -0.9}}, {"distance_Å": 1.2, "all_electrons_eV": 19.43, "VASP_eV": {"B and In at 400 eV": 19.08, "B and In_d at 400 eV": 20.75, "B_h_GW and In_sv_GW at 900 eV": 19.47}, "error_in_%": {"B and In at 400 eV": -1.8, "B and In_d at 400 eV": 6.8, "B_h_GW and In_sv_GW at 900 eV": 0.2}}, {"distance_Å": 1.3, "all_electrons_eV": 12.67, "VASP_eV": {"B and In at 400 eV": 13.53, "B and In_d at 400 eV": 13.44, "B_h_GW and In_sv_GW at 900 eV": 12.68}, "error_in_%": {"B and In at 400 eV": 6.8, "B and In_d at 400 eV": 6.0, "B_h_GW and In_sv_GW at 900 eV": 0.1}}, {"distance_Å": 1.4, "all_electrons_eV": 7.983, "VASP_eV": {"B and In at 400 eV": 9.155, "B and In_d at 400 eV": 8.332, "B_h_GW and In_sv_GW at 900 eV": 7.966}, "error_in_%": {"B and In at 400 eV": 14.7, "B and In_d at 400 eV": 4.4, "B_h_GW and In_sv_GW at 900 eV": -0.2}}, {"distance_Å": 1.5, "all_electrons_eV": 4.71, "VASP_eV": {"B and In at 400 eV": 5.769, "B and In_d at 400 eV": 4.832, "B_h_GW and In_sv_GW at 900 eV": 4.686}, "error_in_%": {"B and In at 400 eV": 22.5, "B and In_d at 400 eV": 2.6, "B_h_GW and In_sv_GW at 900 eV": -0.5}}, {"distance_Å": 1.6, "all_electrons_eV": 2.441, "VASP_eV": {"B and In at 400 eV": 3.25, "B and In_d at 400 eV": 2.465, "B_h_GW and In_sv_GW at 900 eV": 2.419}}, {"distance_Å": 1.8, "all_electrons_eV": -0.142, "VASP_eV": {"B and In at 400 eV": 0.254, "B and In_d at 400 eV": -0.155, "B_h_GW and In_sv_GW at 900 eV": -0.154}}]}, "run_times": ["a free atom's levels in PySCF, in r²SCAN and then Hartree–Fock, to choose its frozen core, 2 runs (1 atoms): 2 to 3 s each on 16 vCPUs (AMD EPYC).", "all-electron runs of a free atom in PySCF: a search of its configurations in r²SCAN, and then LDA, PBE0, ωB97M-V, Hartree–Fock, MP2 and CCSD(T), 2 runs (1 atoms): 6 to 30 s each on 16 vCPUs (AMD EPYC, Intel Xeon).", "all-electron runs of the pair at each distance in PySCF: a search of its configurations in r²SCAN, and then LDA, PBE0, ωB97M-V, Hartree–Fock, MP2 and CCSD(T) (2 atoms): 1,256 s on 32 vCPUs (AMD EPYC).", "a search of the pair's configurations, in all-electron Hartree–Fock in PySCF (2 atoms): 342 s on 16 vCPUs (AMD EPYC).", "all-electron r²SCAN single points without spin in PySCF, of the pair and its atoms (2 atoms): 35 s on 16 vCPUs (AMD EPYC)."]}